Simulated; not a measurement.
{"formula": "Ru2HfSi", "space_group": "Fm-3m", "property": "large polarons", "method": {"name": "r²SCAN, by Fröhlich's model and Feynman's solution of it, from the band masses, the Born charges and the vibrations at Γ", "program": "dft", "known_error": "In our tests on six simple semiconductors and halides, the electrons' coupling lay within 20% of the value that follows from measurements in five (listed by Devreese, arXiv:cond-mat/0004497) and was half of it in CuCl (whose measured phonon we took from memory), and holes, edges of d or f bands and compounds of Pb, Bi or Po weren't tested."}, "notes": ["Spin–orbit coupling is left out. Where an edge is made of the levels of Hf, other than s levels, it can change that carrier's mass severalfold, and the other values change with the mass.", "Masses are in electron masses, at the polar phonons' energy from each band edge, and α is the Fröhlich coupling. The model leaves out short-range forces, which can trap a carrier whatever its α.", "The remaining notes are on the crystal's structure and ground state.", "In an intermetallic compound, boride, carbide or silicide of a transition metal, the gap in r²SCAN can be too wide as well as too narrow."], "caution": "Some of these results are doubtful; see the notes after them.", "values": {"electron_frohlich_coupling": 0.335, "electron_polaron_binding_meV": 13, "electron_polaron_mass_m_e": 0.73, "hole_frohlich_coupling": 0.145, "hole_polaron_binding_meV": 5.4, "hole_polaron_mass_m_e": 0.15, "mean_longitudinal_polar_phonon_meV": 37}, "structure": {"cell": {"a": 6.146}, "sites": [["Ru", "8c", 0.25, 0.25, 0.25], ["Hf", "4a", 0, 0, 0], ["Si", "4b", 0.5, 0.5, 0.5]], "relaxed_in": "r²SCAN", "starting_structure": "a calculated one from the Open Quantum Materials Database"}, "ground_state": {"method": "r²SCAN", "program": "dft", "energy_above_hull_meV_per_atom": 0, "magnetic_order": "none"}, "notes_on_the_results": {"notes": ["ε∞ is 26.45 and ε₀ is 53.6, and 1/ε∞ − 1/ε₀, as a mean over directions, is 0.0192. The longitudinal polar modes that screen most lie at about 38 meV.", "Electrons, at X: the conductivity mass is 0.68, and α uses ⟨√m⟩² = 0.83. Summed over the polar modes, α is 0.33, and with a mean phonon of 37 meV the length √(ħ/2mω) is 11.1 Å. The polaron is bound by 12.5 meV, and its mass is 0.73. With the band's anisotropy, the coupling adds to the polaron's mass, to first order, as α = 0.47 would in a round band. By direction and band, the masses run from about 0.38 to 19 or more, so one mass stands for them only roughly. At 0.51 Å⁻¹ from this edge the band is still within 0.05 eV of it, so these carriers' values are rough.", "Holes, at Γ: the conductivity mass is 0.15, and α uses ⟨√m⟩² = 0.16, over 3 bands. Summed over the polar modes, α is 0.14, and with a mean phonon of 37 meV the length √(ħ/2mω) is 25.6 Å. The polaron is bound by 5.4 meV, and its mass is 0.15. By direction and band, the masses run from about 0.055 to 0.33 or more, so one mass stands for them only roughly.", "Each band within 0.12 eV of an edge is calculated out to 0.4 Å⁻¹ from it, and interpolated smoothly between the calculated directions. The conductivity mass is from the carriers' mean squared speed in those bands, by Boltzmann's weights. Their kT is set to two fifths of the phonons' energy, so that a parabolic band's current would be carried at that energy.", "For the coupling and the range of masses, a band is taken as a parabola in each direction, which understates α and the polaron's mass where it flattens further out. Where it doesn't reach the phonons' energy, the parabola is fitted where it comes nearest to that, and is rough. In the coupling, a split-off band counts by its Boltzmann factor at 300 K, or is left out if it's over 0.04 eV away and flat in some direction. A polaron's mass is the conductivity mass times the factor that Feynman's whole solution gives for the ellipsoid that best fits its band.", "With so narrow a calculated gap, ε∞ and a light band's mass can be far off, and the polarons' values with them."]}, "run_times": {"this_property": ["r²SCAN DFPT Γ-point phonons, permittivity and Born charges with their ground state (4 atoms, 9×9×9 k-mesh, 14×14×14 k-mesh for the density and further k-points of its own for the field's response): 35 s on 4 vCPUs (AMD EPYC).", "r²SCAN single point with band energies, 2 runs (4 atoms, 7×7×7 k-mesh): 5 s (bands at 56 k-points) and 5 s (bands at 49 k-points) on 4 vCPUs (AMD EPYC).", "r²SCAN single point with band energies (4 atoms, 7×7×7 k-mesh, bands at 169 k-points): 12 s on 4 vCPUs (Intel Xeon).", "Together these used 3.8 vCPU-minutes."]}}